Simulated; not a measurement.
{"series": "A metal's adatom takes a ligand from the terrace and desorbs (the metal and its face: Mo on Mo(110); the element that it takes: Cl; the atoms of that element that it already has: 0; its other ligands, which are O atoms: 2)", "what_changes": "the atoms of that element on the cell's terrace", "about": "These values are gathered from the members' own records, and the series may have further members that aren't given here. A pair of members is compared in the methods that have both. The methods disagree on it if two put it in opposite orders, each by more than any stated margin, and it's otherwise too close to tell if one is within that margin. Signs are counted likewise. A percentage is null where the mean size is within the margin. Agreement between methods doesn't show that they're right.", "quantities": [{"quantity": "the barrier to the ligand's uptake, from the lowest earlier minimum, in eV", "methods_and_checks": ["Plane-wave PAW DFT on slabs in the DFT code, with no zero-point terms. A learned potential proposed the structures, r²SCAN+rVV10 converged them, and any other method is a single point on those. This sort of step hasn't been checked against measurements. In a related check of 14 measured bonds of H, O, Cl and I atoms to metals, r²SCAN+rVV10 overbound by a mean 12% (28% in the four with a halogen), where RPBE erred by 5%. RPBE has no dispersion term, so can put a state that dispersion binds, as it does a large adsorbed molecule, far too high. The methods' agreement is therefore also counted without it. Each member's path starts from just one arrangement. So a difference of several tenths of an eV, or as much as a barrier itself, may only reflect the side from which the ligand comes, or a missed path."], "members": [{"member": "1", "note": "The path rises with no saddle. One of its adsorbed product's ligands still sits in a hollow of the terrace."}, {"member": "4", "note": "Its own record lists a doubt. One of its adsorbed product's ligands still sits in a hollow of the terrace. The barrier counts from before a move of 1.5 Å to the path's start, whose own saddle wasn't located. Its path ends 0.27 eV above the lowest adsorbed product found. ", "r²SCAN+rVV10": 0.6, "rev-vdW-DF2": 0.58, "RPBE": 0.32}, {"member": "6", "note": "Its own record lists a doubt. It counts from a form of the surface 0.26 eV below the prepared one. One of its adsorbed product's ligands still sits in a hollow of the terrace. Its path ends 0.37 eV above the lowest adsorbed product found.", "r²SCAN+rVV10": 0.08, "rev-vdW-DF2": 0.1, "RPBE": 0.06}], "agreement": {"margin": 0.03, "all methods but RPBE": {"on_each_member's_sign": {"agree": 2, "disagree": 0}, "on_each_pair's_order": {"agree": 1, "disagree": 0}}, "all methods": {"on_each_member's_sign": {"agree": 2, "disagree": 0}, "on_each_pair's_order": {"agree": 1, "disagree": 0}}, "rev-vdW-DF2 against r²SCAN+rVV10": {"on_each_member's_sign": {"agree": 2, "disagree": 0}, "on_each_pair's_order": {"agree": 1, "disagree": 0}, "mean_difference": 0.0, "mean_absolute_difference_as_percent_of_the_mean_size": 5.9, "mean_absolute_difference_in_changes_between_members_as_percent_of_their_mean_size": 7.7}, "RPBE against r²SCAN+rVV10": {"on_each_member's_sign": {"agree": 2, "disagree": 0}, "on_each_pair's_order": {"agree": 1, "disagree": 0}, "mean_difference": -0.15, "mean_absolute_difference_as_percent_of_the_mean_size": 44.1, "mean_absolute_difference_in_changes_between_members_as_percent_of_their_mean_size": 50.0}}}, {"quantity": "the reaction energy of the ligand's uptake, to the lowest adsorbed product found, in eV", "methods_and_checks": ["Plane-wave PAW DFT on slabs in the DFT code, with no zero-point terms. A learned potential proposed the structures, r²SCAN+rVV10 converged them, and any other method is a single point on those. This sort of step hasn't been checked against measurements. In a related check of 14 measured bonds of H, O, Cl and I atoms to metals, r²SCAN+rVV10 overbound by a mean 12% (28% in the four with a halogen), where RPBE erred by 5%. RPBE has no dispersion term, so can put a state that dispersion binds, as it does a large adsorbed molecule, far too high. The methods' agreement is therefore also counted without it."], "members": [{"member": "1", "note": "Its own record lists a doubt. One of its adsorbed product's ligands still sits in a hollow of the terrace.", "r²SCAN+rVV10": 0.53, "rev-vdW-DF2": 0.54, "RPBE": 0.41}, {"member": "4", "note": "Its own record lists a doubt. One of its adsorbed product's ligands still sits in a hollow of the terrace.", "r²SCAN+rVV10": 0.17, "rev-vdW-DF2": 0.16, "RPBE": 0.02}, {"member": "6", "note": "Its own record lists a doubt. It counts from a form of the surface 0.26 eV below the prepared one. One of its adsorbed product's ligands still sits in a hollow of the terrace.", "r²SCAN+rVV10": -0.31, "rev-vdW-DF2": -0.24}]}, {"quantity": "the desorption energy of the lowest adsorbed product found, in eV", "methods_and_checks": ["Plane-wave PAW DFT on slabs in the DFT code, with no zero-point terms. A learned potential proposed the structures, r²SCAN+rVV10 converged them, and any other method is a single point on those. This sort of step hasn't been checked against measurements. In a related check of 14 measured bonds of H, O, Cl and I atoms to metals, r²SCAN+rVV10 overbound by a mean 12% (28% in the four with a halogen), where RPBE erred by 5%. RPBE has no dispersion term, so can put a state that dispersion binds, as it does a large adsorbed molecule, far too high. The methods' agreement is therefore also counted without it."], "members": [{"member": "1", "note": "Its own record lists a doubt. One of its adsorbed product's ligands still sits in a hollow of the terrace.", "r²SCAN+rVV10": 5.95, "rev-vdW-DF2": 5.51, "RPBE": 3.75}, {"member": "4", "note": "Its own record lists a doubt. One of its adsorbed product's ligands still sits in a hollow of the terrace.", "r²SCAN+rVV10": 6.06, "rev-vdW-DF2": 5.55, "RPBE": 3.67}, {"member": "6", "note": "Its own record lists a doubt. One of its adsorbed product's ligands still sits in a hollow of the terrace.", "r²SCAN+rVV10": 5.63, "rev-vdW-DF2": 5.11, "RPBE": 3.21}], "agreement": {"margin": 0.03, "all methods but RPBE": {"on_each_member's_sign": {"agree": 3, "disagree": 0}, "on_each_pair's_order": {"agree": 3, "disagree": 0}}, "all methods": {"on_each_member's_sign": {"agree": 3, "disagree": 0}, "on_each_pair's_order": {"agree": 2, "disagree": 1}}, "rev-vdW-DF2 against r²SCAN+rVV10": {"on_each_member's_sign": {"agree": 3, "disagree": 0}, "on_each_pair's_order": {"agree": 3, "disagree": 0}, "mean_difference": -0.49, "mean_absolute_difference_as_percent_of_the_mean_size": 8.3, "mean_absolute_difference_in_changes_between_members_as_percent_of_their_mean_size": 18.6}, "RPBE against r²SCAN+rVV10": {"on_each_member's_sign": {"agree": 3, "disagree": 0}, "on_each_pair's_order": {"agree": 2, "disagree": 1}, "mean_difference": -2.34, "mean_absolute_difference_as_percent_of_the_mean_size": 39.7, "mean_absolute_difference_in_changes_between_members_as_percent_of_their_mean_size": 51.2}}}, {"quantity": "the reaction energy, to the product in the gas, in eV", "methods_and_checks": ["Plane-wave PAW DFT on slabs in the DFT code, with no zero-point terms. A learned potential proposed the structures, r²SCAN+rVV10 converged them, and any other method is a single point on those. This sort of step hasn't been checked against measurements. In a related check of 14 measured bonds of H, O, Cl and I atoms to metals, r²SCAN+rVV10 overbound by a mean 12% (28% in the four with a halogen), where RPBE erred by 5%. RPBE has no dispersion term, so can put a state that dispersion binds, as it does a large adsorbed molecule, far too high. The methods' agreement is therefore also counted without it."], "members": [{"member": "1", "note": "Its own record lists a doubt. One of its adsorbed product's ligands still sits in a hollow of the terrace.", "r²SCAN+rVV10": 6.48, "rev-vdW-DF2": 6.05, "RPBE": 4.17}, {"member": "4", "note": "Its own record lists a doubt. One of its adsorbed product's ligands still sits in a hollow of the terrace.", "r²SCAN+rVV10": 6.22, "rev-vdW-DF2": 5.71, "RPBE": 3.69}, {"member": "6", "note": "Its own record lists a doubt. It counts from a form of the surface 0.26 eV below the prepared one. One of its adsorbed product's ligands still sits in a hollow of the terrace.", "r²SCAN+rVV10": 5.32, "rev-vdW-DF2": 4.87, "RPBE": 2.76}], "agreement": {"margin": 0.03, "all methods but RPBE": {"on_each_member's_sign": {"agree": 3, "disagree": 0}, "on_each_pair's_order": {"agree": 3, "disagree": 0}}, "all methods": {"on_each_member's_sign": {"agree": 3, "disagree": 0}, "on_each_pair's_order": {"agree": 3, "disagree": 0}}, "rev-vdW-DF2 against r²SCAN+rVV10": {"on_each_member's_sign": {"agree": 3, "disagree": 0}, "on_each_pair's_order": {"agree": 3, "disagree": 0}, "mean_difference": -0.463, "mean_absolute_difference_as_percent_of_the_mean_size": 7.7, "mean_absolute_difference_in_changes_between_members_as_percent_of_their_mean_size": 6.9}, "RPBE against r²SCAN+rVV10": {"on_each_member's_sign": {"agree": 3, "disagree": 0}, "on_each_pair's_order": {"agree": 3, "disagree": 0}, "mean_difference": -2.47, "mean_absolute_difference_as_percent_of_the_mean_size": 41.1, "mean_absolute_difference_in_changes_between_members_as_percent_of_their_mean_size": 21.6}}}]}